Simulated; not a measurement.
{"formula": "Bi6MnTe10", "space_group": "R-3m", "property": "electric field gradients and quadrupole couplings", "method": {"name": "r²SCAN+rVV10", "program": "dft", "known_error": "In our tests on 74 crystals, none a known magnet or with a U, 83 quadrupole couplings lay typically 10% from the measured ones, but small ones can be far off, and in four salts with nearly degenerate d orbitals Fe's Mössbauer splittings were mostly 1.6 to 3 times too large."}, "notes": ["The gradients are for atoms at rest. Vzz is the tensor's principal value of largest size. A coupling is the size of eQVzz/h, for the isotope's tabulated quadrupole moment Q (Stone, IAEA, INDC(NDS)-0833, 2021, and for Bi arXiv:2503.19488). A site's number counts its element's sites in the structure's order. The gradients are calculated with harder PAW data than usual, which can change the gradients at elements other than Bi by about a tenth.", "Spin–orbit coupling is left out, which can move the gradients at and beside Bi and Te. In our tests it moved some heavy elements' by next to nothing, and Bi's in Bi₂Se₃ by over half.", "The gradients are those of the magnetic state, whose order, uneven filling of the orbitals or slight distortion can give a site a gradient or an asymmetry that the structure's symmetry forbids. Where it makes a site's atoms differ, the largest is given. An NQR line leaves out the hyperfine field of that order, which would split it.", "The remaining notes are on the crystal's structure and ground state.", "The ground state's band edges weren't searched for again with spin–orbit coupling, so its gap with that may be too wide. The ground state's two gaps alone don't show whether spin–orbit coupling has inverted the bands.", "Without spin–orbit coupling, the gap in r²SCAN+rVV10 of a compound of Pb, Bi or Po can be far wider than the real one, as it is in PbTe and Bi₂Te₃.", "With spin–orbit coupling a gap in r²SCAN+rVV10 is usually too narrow, unless the bands are inverted, so it needn't be nearer the real one than the gap without.", "r²SCAN+rVV10 can choose the wrong magnetic order, or give one to a crystal that really has none."], "caution": "The crystal's structure or ground state is in some doubt; see the notes after the results.", "values": {"sites": {"Bi1": {"Vzz_1e21_V_per_m2": 3.76, "asymmetry": 0.0, "Vzz_axis": "along c", "isotope": "209Bi", "quadrupole_coupling_size_MHz": 38.4, "highest_NQR_line_MHz": 6.4}, "Bi2": {"Vzz_1e21_V_per_m2": 1.62, "asymmetry": 0.0, "Vzz_axis": "along c", "isotope": "209Bi", "quadrupole_coupling_size_MHz": 16.5, "highest_NQR_line_MHz": 2.76}, "Bi3": {"Vzz_1e21_V_per_m2": 3.84, "asymmetry": 0.0, "Vzz_axis": "along c", "isotope": "209Bi", "quadrupole_coupling_size_MHz": 39.2, "highest_NQR_line_MHz": 6.54}, "Mn": {"Vzz_1e21_V_per_m2": 0.59, "asymmetry": 0.0, "isotope": "55Mn", "quadrupole_coupling_size_MHz": 4.67, "highest_NQR_line_MHz": 1.4}, "Te1": {"Vzz_1e21_V_per_m2": -4.18, "asymmetry": 0.0}, "Te2": {"Vzz_1e21_V_per_m2": 11.8, "asymmetry": 0.0}, "Te3": {"Vzz_1e21_V_per_m2": -2.93, "asymmetry": 0.0}, "Te4": {"Vzz_1e21_V_per_m2": 4.71, "asymmetry": 0.0}, "Te5": {"Vzz_1e21_V_per_m2": -3.09, "asymmetry": 0.0}}}, "structure": {"cell": {"a": 4.361, "c": 104.449}, "sites": [["Bi", "6c", 0, 0, 0.2368], ["Bi", "6c", 0, 0, 0.2984], ["Bi", "6c", 0, 0, 0.4692], ["Mn", "3a", 0, 0, 0], ["Te", "6c", 0, 0, 0.0513], ["Te", "6c", 0, 0, 0.1162], ["Te", "6c", 0, 0, 0.181], ["Te", "6c", 0, 0, 0.348], ["Te", "6c", 0, 0, 0.4133]], "relaxed_in": "r²SCAN+rVV10", "starting_structure": "a guess, made by putting other elements into another crystal's structure, and relaxing or resizing it with learned potentials"}, "ground_state": {"method": "r²SCAN+rVV10", "program": "dft", "energy_above_hull_meV_per_atom": 4, "magnetic_order": "ferromagnetic", "kind_of_order_is_decided_in_this_method": false}, "notes_on_the_results": {"notes": ["By Löwdin's projections, Bi1's p orbital along the axis of Vzz holds 0.86 electrons, and the two across it 0.88 each on average; Bi2's p orbital along the axis of Vzz holds 0.86 electrons, and the two across it 0.87 each on average; Bi3's p orbital along the axis of Vzz holds 0.86 electrons, and the two across it 0.88 each on average. These counts move charge from anions to cations, so they compare only between sites with like neighbours, and to about 0.03 electron. In our tests an imbalance of under 0.2 electron followed the gradient poorly.", "The remaining notes are on the crystal's structure and ground state.", "The magnetic order is undecided, since the lowest states are too close to rank with confidence."]}, "run_times": {"this_property": ["r²SCAN+rVV10 single point with electric field gradients (17 atoms, 200 k-points, spin-polarised, 800 eV cutoff): 2.3 min on 16 vCPUs (AMD EPYC).", "r²SCAN+rVV10 single point (17 atoms, 200 k-points, spin-polarised): 1.7 min on 16 vCPUs (AMD EPYC).", "Together these used 64 vCPU-minutes."]}}